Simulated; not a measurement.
{"defect": "Hf in place of Si", "place": "1.7 Å into the amorphous SiO₂ from interface 2, Si(001) under SiO₂", "stack": "SiO₂ on Si(001) (model 3)", "series": ["an impurity on one Si site of amorphous SiO₂ (at atom Si120) in a stack of SiO₂ on Si(001) (model 3), by its element"], "model": "The clean cell has 208 atoms and is 10.9 × 10.9 Å in the plane. It repeats 18 Å of Si and 12 Å of amorphous SiO₂, with no vacuum. In the plane the Si has r²SCAN's lattice constant (a = 5.444 Å). The film is one small, fully bonded network of about 2.2 g/cm³, which stands in for the glass. The channel's atoms with one, two and three bonds to O number 2, 5 and 2 at interface 1, and 2, 5 and 0 at interface 2. The cell is one of 48 networks that were annealed by switching bonds under a model of springs, with six H atoms on chosen sorts of site. The learned potential PET-MAD relaxed the lowest, and r²SCAN chose among eight for a low energy, a clean gap, a small field in the channel and a usual density. The cell was aged until 47 anneals and pushes with PET-MAD proposed nothing that r²SCAN put 0.01 eV lower. r²SCAN then relaxed its atoms and its period. A real interface has many local structures, and this is only one. The disorder of so small a cell leaves a built-in field of about 0.5 V/nm in the film, in HSE06, which shifts its levels with depth.", "method": "Plane-wave PAW DFT in our DFT code, with waves that fade out about a cutoff of 510 eV and end at 561, the one k-point (¼, ¼, ¼) and 0.01 eV of Gaussian smearing. The meta-GGA r²SCAN and the screened hybrid HSE06 each relaxed all the atoms, at a fixed lattice. The learned potential PET-MAD, which knows no charge, relaxed 46 starts near this site and proposed 12 forms. Rough neutral single points, and then the relaxed states' orbitals, suggested which charges could be stable with the Fermi level between about -1.6 and 2.7 eV on HSE06's scale below. No charge past ±4 was tried, nor past ±2 in a cell that differs from the clean one only by an O atom or an added H. r²SCAN relaxed the likeliest forms, and some that were built by rule, with the charge 0 or −1. In each charge that it held, it also relaxed any new form among the lowest two that another learned potential found from those forms and 32 or more distortions. That search had two rounds, whose starts and forms are counted together, repeats included. The second had more and other distortions, and handed up to twice as many forms to r²SCAN. HSE06 relaxed the lowest of them and further starts, with the charge 0 or −1. Each charge's lowest state was then solved again, in every functional, with a free spin and a search for lower electronic states. A charge counts only if it stays at the defect. Its periodic images are removed by this study's own solution of Komsa and Pasquarello's model, with a Gaussian charge and a fitted dipole between layers of calculated permittivity, lined up at the far atoms. As a check, HSE06 relaxed each state again in a cell of twice the area, without that search. A layer's band edges are calculated apart, in the same functional on a k-mesh, and lined up by the potential at its inner atoms. They are the bulk material's, and lack a thin layer's confinement, though a monolayer's are those of the lone sheet. A crystal's have r²SCAN's shift from spin–orbit coupling, which nothing else has, and a glass's lie in the tails of its bands. No energy has vibrations or temperature.", "known_errors": "Against 10 measured levels of dangling bonds at Si and SiC under SiO₂, HSE06 was 0.58 eV off on average (28% of the gap). That failed our check, as it did no better between like cases than predicting no change. On Si its +1/0 levels were on average 0.31 eV too low (28%), and its 0/−1 levels 0.13 eV too high (12%). On SiC those of a C adatom over a second-layer C, which may not be the measured centre, were 2.01 eV too high (62%). Against 46 measured levels of main-group defects in bulk crystals, placed in the middle of such stacks' channels, HSE06 gave a value for 43, and was 0.13 eV off on average (7% of the gap). That missed our marks, but beat predicting no change between like cases. Against 24 measured levels of transition metals placed likewise, HSE06 was 0.18 eV off on average (13% of the gap). That passed our check. Against 9 measured levels in insulators, which are less surely assigned, HSE06 gave a value for 7, and was 0.54 eV off on average (8% of the insulator's calculated gap), mostly too low. That missed our marks, but beat predicting no change between like cases. Against 36 measured valence offsets at insulators, HSE06 was 0.73 eV off on average (36% of their size), mostly too low. That missed our marks, but beat predicting no change between like cases. HSE06's isotropic hyperfine couplings were a median of 22% from 9 measured ones. That missed our marks, but beat predicting no change between like cases. This stack's HSE06 barrier for holes from Si into amorphous SiO₂, as a mean over its interfaces, is 0.69 eV (15%) under the median of 4 laboratories' measurements. This stack's HSE06 barrier for electrons from the valence edge of Si into amorphous SiO₂, as a mean over its interfaces, is 0.55 eV (13%) under the median of 2 laboratories' measurements. A 4×4 k-mesh moved r²SCAN's formation energies of seven defects by up to 0.03 eV (about 1%) in a stack on Si that is 12 Å wide, and a Si vacancy's by 0.18 eV (about 5%) in one of 11 Å. The search for forms had one round unless the method says two, and it can miss a lower one, above all in a glass. After one round, a harder search put some charge over 0.1 eV lower in r²SCAN in 18 of 70 random defects, by 0.55 eV on average (19% of those formation energies) and up to 1.3. After two, a third round did so in 8 of 50 others, by 0.47 eV on average (23% of those formation energies) and up to 1.0. A state with fewer than two unpaired electrons had our DFT code's light search for lower electronic states, and its standard one lowered none of 180 such states. In 139 defects, VASP's r²SCAN levels on the same structures differed by 0.02 eV on average (0.8% of the first layer's HSE06 gap).", "notes": ["None of the other charges that were tried gave HSE06 a deep level in that range. This cell can't show a shallow level.", "The defect may have further levels in its own layer's wider gap, since a charge whose orbital lies in the bands of Si can't be kept on it here."], "conventions": "Edges, levels and orbitals count from each functional's own valence edge of Si, where that layer comes nearest to the defect. A formation energy has the Fermi level there, and exchanges atoms with hcp Hf and Si. A solid element has its r²SCAN structure, a dense k-mesh, and no spin unless it's Cr, Mn, Fe, Co or Ni. A hybrid's energy for a metal is a doubtful zero, as the program often warned there of an unstable state, and its search lowered Co and Ni by 0.1 to 0.3 eV an atom. Atoms keep their numbers in the clean stack. The near atoms' places count from the defect's centre, with z across the layers. Each is at its periodic image nearest that, so a bond may cross the cell's edge. An IAO charge is an atom's charge in our DFT code's intrinsic atomic orbitals.", "the_site_in_the_clean_stack_in_HSE06": {"atoms": [{"atom": "Si120", "bonds_angstrom": ["O 1.610", "O 1.619", "O 1.620", "O 1.626"], "bond_angles_degrees": [105.9, 108.1, 110.3, 110.3, 111.0, 111.3], "iao_charge": 1.83}]}, "band_edges_eV": {"HSE06": {"Si": {"valence": 0.0, "conduction": 1.13}, "amorphous SiO₂": {"valence": -4.04, "conduction": 3.43}}, "HISS": {"Si": {"valence": 0.0, "conduction": 1.41}, "amorphous SiO₂": {"valence": -4.54, "conduction": 4.0}}, "TASK": {"Si": {"valence": 0.0, "conduction": 1.0}, "amorphous SiO₂": {"valence": -3.81, "conduction": 4.69}}, "r²SCAN": {"Si": {"valence": 0.0, "conduction": 0.76}, "amorphous SiO₂": {"valence": -3.45, "conduction": 2.92}}, "G₀W₀ from HSE06, in the bulk crystal, on HSE06's scale, with no like correction to the defect's levels": {"known_error": "G₀W₀'s edges aren't shown to be better than the hybrids'. It has no vertex terms or vibrations, its gap of Si is 1.41 eV, or 26% over the 1.12 measured at room temperature, and a start from r²SCAN made seven crystals' gaps 6 to 15% narrower.", "Si": {"valence": -0.55, "conduction": 0.86}}}, "lowest held charges as the Fermi level rises through the gap of Si": {"HSE06": ["0"], "HISS": ["0"], "TASK": ["0"], "r²SCAN": ["0"]}, "charge_states": [{"charge": "0", "formation_energy_eV": {"HSE06": -1.16, "HISS": -1.17, "r²SCAN": -1.2}, "in_HSE06": {"net_spin_moment_mu_B": 0, "atoms": [{"atom": "Hf209", "bonds_angstrom": {"O155": 1.896, "O161": 1.921, "O170": 1.934, "O202": 1.947}, "bond_angles_degrees": [103.0, 106.6, 109.3, 109.9, 112.1, 115.5], "iao_charge": 1.65}], "new_bonds_angstrom": {"O155–Hf209": 1.9, "O161–Hf209": 1.92, "O170–Hf209": 1.93, "O202–Hf209": 1.95}, "largest_move_of_a_host_atom_angstrom": {"within 5 Å": 0.47, "beyond": 0.33}, "included_correction_for_periodic_images_eV": 0.0, "near_atoms_angstrom": {"Hf209": [0.0, 0.0, 0.0], "O155": [1.17, 0.84, 1.23], "O161": [-1.23, -1.04, 1.04], "O170": [1.01, -1.17, -1.16], "O202": [-0.87, 1.5, -0.88], "Si140": [0.82, -1.72, -2.66], "Si133": [-1.72, 2.77, -0.39], "Si4": [-1.77, -1.74, 2.4], "Si5": [1.69, 1.58, 2.57], "O187": [-1.67, 2.91, 1.23], "O143": [-0.69, -2.33, -2.79], "O163": [1.11, -0.46, -3.63], "O185": [3.81, -1.36, 0.91], "O151": [-2.87, -2.66, -1.39], "O178": [-3.24, 2.53, -0.87], "H113": [-3.38, -0.44, -2.49], "O167": [-0.73, -4.11, -0.79]}}, "change of HSE06's formation energy in a cell of twice the area, eV": 0.03}], "to_add_to_HSE06's_formation_energies_eV": {"with Si from amorphous SiO₂ that is in equilibrium with the element O": -8.58}, "charges_tried_and_not_held": {"HSE06": {"−1": "an electron lay in the stack's own empty states, wholly or in part"}, "r²SCAN": {"−1": "an electron lay in the stack's own empty states, wholly or in part"}}, "agreement_of_the_functionals": {"formation_energies_of_one_sign": "1 of 1"}, "run_times": ["r²SCAN relaxation in our DFT code (208 atoms): 37 s on 16 vCPUs (AMD EPYC).", "search of the defect's forms with the learned potential PET-MAD, 2 runs (208 atoms): 234 to 292 s each on 16 vCPUs (AMD EPYC, Intel Xeon).", "r²SCAN single point with a search for lower states in our DFT code (208 atoms): 67 s on 16 vCPUs (AMD EPYC).", "r²SCAN rough single points on the proposed forms in our DFT code, 4 runs (208 atoms): 25 to 87 s each on 16 vCPUs (AMD EPYC, AMD EPYC 9755, Intel Xeon, Intel Xeon 6975P-C).", "r²SCAN relaxation in our DFT code, 5 runs (208 atoms): 11 to 16 s each on one H100.", "relaxations with a learned potential, and not DFT, 2 runs (208 atoms): 5 to 10 s each on one shared H100.", "r²SCAN single point with a search for lower states in our DFT code (208 atoms): 12 s on one H100.", "HSE06 relaxation in our DFT code, 2 runs (208 to 416 atoms): 17 to 32 s each on one H200.", "HSE06 single point with a search for lower states in our DFT code (208 atoms): 27 s on one H200.", "HSE06 relaxation in our DFT code, 3 runs (208 to 416 atoms): 17 to 34 s each on one H100.", "HSE06 single point with a search for lower states in our DFT code (208 atoms): 27 s on one H100.", "HISS single point with a search for lower states in our DFT code (208 atoms): 46 s on one H100.", "HISS single point with a search for lower states in our DFT code (208 atoms): 50 s on one H200.", "TASK single point with a search for lower states in our DFT code (208 atoms): 12 s on one H100.", "TASK single point with a search for lower states in our DFT code (208 atoms): 72 s on 16 vCPUs (AMD EPYC)."]}